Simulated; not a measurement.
{"formula": "Sb", "space_group": "R-3m", "property": "sound speeds, the Debye temperature, and rough estimates of the thermal conductivity", "method": {"name": "Christoffel's equation for sound, starting from the crystal as relaxed in LAK", "program": "VASP 6.6.1", "run_in": "LAK", "by_quantity": ["Debye temperature, longitudinal speed of sound, transverse speed of sound: LAK, from the elastic constants"], "in_general": "The elastic constants, from strained cells in the ground state's own method, give the speeds and the Debye temperature. Cahill's model gives the conductivity of a glass, and Slack's formula a rough one for the crystal, with no scattering calculated and the anharmonicity guessed from Poisson's ratio. In our test on 51 measured crystals, with r²SCAN's elastic constants, Slack's was typically off by a factor of 2.6, either way. The ground state's own program gives the stresses. Our own scripts fit the elastic constants to them, and apply the published formulas.", "caveats": ["LAK has no long-range dispersion forces, so any speed that rests on contacts between neutral layers, chains or molecules is unsure."]}, "notes": ["LAK has no long-range dispersion forces, so any speed that rests on contacts between neutral layers, chains or molecules is unsure."], "values": {"longitudinal_sound_speed_of_a_polycrystal_in_km/s": 2.34, "shear_sound_speed_of_a_polycrystal_in_km/s": 1.32, "Debye_mean_of_the_sound_speeds_in_km/s": 1.28, "highest_sound_speed_in_any_direction_in_km/s": 3.5, "lowest_sound_speed_in_any_direction_in_km/s": 0.75, "acoustic_impedance_of_a_polycrystal_in_MRayl": 12.7, "Debye_temperature_from_the_elastic_constants_in_K": 114, "least_lattice_thermal_conductivity_at_300_K_by_Cahill's_model_in_W/(m_K)": 0.24, "lattice_thermal_conductivity_at_300_K_by_Slack's_formula_in_W/(m_K)": null}, "structure": {"cell": {"a": 4.351, "c": 13.716}, "sites": [["Sb", "6c", 0, 0, 0.2227]], "relaxed_in": "LAK", "starting_structure": "a measured one from the Crystallography Open Database"}, "notes_on_the_results": {"notes": ["Sound, from the elastic constants by VASP's LAK: in a polycrystal 2.34 km/s lengthwise and 1.32 in shear, from a bulk modulus of 17.1 GPa, a shear modulus of 9.4 GPa and a density of 5.40 g/cm³. Its acoustic impedance is 12.7 MRayl.", "The three waves' speeds in km/s are 3.44, 2.05 and 1.08 along a; 1.30, 1.30 and 1.28 along c. Over all directions they range from 0.75 to 3.50.", "Debye temperature: 114 K, from a mean speed of 1.28 km/s, which is over the single crystal's directions and weights the slowest waves most.", "Cahill's model gives 0.24 W/(m K) at 300 K for the conductivity that its lattice would have as a glass, which is roughly the least that it could have.", "In LAK it is a metal, whose electrons carry and scatter heat, so Slack's estimate is left out."]}, "run_times": {"this_calculation": ["The learned potential PET-OMat, finite-difference Hessian to precondition DFT's relaxation, 4 runs (2 atoms): 7 to 8 s each on 4 vCPUs (Intel Xeon), summing to 31 s.", "VASP, LAK relaxation in a fixed cell for the elastic constants, 4 runs (2 atoms, 19×19×19 k-mesh): from 6.9 min (3 steps) to 20 min (4 steps) on 32 vCPUs, summing to 53 min.", "Together these used 28 vCPU-hours."]}}